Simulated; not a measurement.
{"film": "amorphous In–Ga–Zn oxide (In:Ga:Zn = 2:1:3)", "defect": "one added H", "method": "Plane-wave PAW DFT in VASP 6.6.1, with the potentials In_d, Ga_d_GW, Zn, O and H, at 450 eV, in a periodic amorphous cell of about 72 metal atoms, made self-consistent at the one k-point (¼, ¼, ¼). Each run begins with a rough one in PBEsol, which in a charged cell gives a BRMIX warning, as it starts from neutral atoms. Every run is a single point at a structure that r²SCAN relaxed in our DFT code, in a cell that a learned potential had quenched. A defect's structure is a minimum from a search about one site. It needn't be the lowest there, nor its charge the stable one. The cell has one defect for about 100 O, and a uniform background cancels any charge. Its O are matched to the perfect film's by the least movement, which also names any vacant site, and a distance from the defect is from the nearest of that site and its H. The O K edge is the absorption of X-rays by one O's 1s electron, in the dipole approximation, as the mean of three polarisations. The cell is made self-consistent, without spin, with a whole 1s electron or half of one taken from that O and from the cell, in the meta-GGA r²SCAN or LAK. With that density held, the empty levels are found at four special k-points. A line's energy is its level, plus the cost in total energy of the whole hole in the same functional, plus one constant for each method, which puts crystalline ZnO's highest peak at 537.6 eV, the median of seven published spectra, which span 1.1 eV. Lines are Gaussians, 1 eV wide at half height, and there are no vibrations or excitations of a second electron. Everything is for 528 to 548 eV. The edge is where the cross-section first reaches 0.25 Mb, the mean energy is weighted by it, and a peak is a maximum that stands out by 3% of the highest. An initial-state shift is the depth of r²SCAN's 1s level with no hole, less the mean in the perfect cell. For that, the levels of the half of the atoms that lie furthest from the defect are aligned with the perfect cell's. The O is the hydroxyl's, or at a vacancy the one within 4 Å whose level the vacancy changes most, up or down. It's compared with the O at the same site of the perfect film. A film's spectrum would be the mean over all its O. The initial-state shifts aren't corrected for the charged defect's periodic images or background. In, Ga and Zn count as bonded to O within 2.65, 2.35 and 2.5 Å, and to H within 2.45, 2.2 and 2.25, and H to O within 1.3.", "film's_making": "The film is modelled by 7 cubic, periodic and stoichiometric cells of 162 atoms, with no surface and no hydrogen of their own. A learned potential cooled each from a melt, at 10 K/ps from 1,900 to 700 K, at no pressure. 3 more of this film's cells were dropped for beginning to crystallise. r²SCAN relaxed the cells to zero pressure, though a cube keeps a shear stress of about 1 GPa, and aged them: it put a vacancy (neutral, and +2) or a proton at each O, or a hydride beside each metal atom, relaxed, undid that and relaxed again, and kept any form that was over 0.04 eV lower with no O–O or metal–metal bond. A wider search can still find lower ones. A sputtered or ALD film isn't made so, and its structure may differ.", "known_errors": "At three sites in r²SCAN with a whole hole, a 3×3×3 mesh in place of the four k-points changed the cross-section by 1% on average, and moved the edge and peaks by at most 0.1 eV, though a faint peak can come or go. No larger cell was tried, and no second code has repeated a spectrum.", "lab_check": "Six measured peaks of crystalline β-Ga₂O₃, In₂O₃ and Mg(OH)₂ were compared with our nearest ones. On the scale that we had fixed beforehand, from the highest peaks of ZnO and MgO, r²SCAN's with a whole hole were 1.0 eV off on average, or 30% of the peaks' spacing, which misses our bar of 15%. That matched different peaks of MgO, so after seeing the spectra we set the scale here on ZnO alone. On it the miss is 0.5 eV (15%) with a whole hole in either functional, which is no fresh test. Half a hole does as well on the oxides, but gives no separate first peak in the hydroxide. The heights weren't checked, and we found no measured spectrum of a film like these or of a defect.", "series": "O K edges: added H atoms in amorphous In–Ga–Zn oxide (In:Ga:Zn = 2:1:3)", "cell": {"name": "cell 6, site 136", "atoms_with_no_defect": "In24 Ga12 Zn36 O90", "side_Å": 12.56, "film's_density_g/cm³": 6.06}, "charge": "+1", "hydrogen_is": "a hydroxyl", "atoms_within_4_Å_of_the_defect_or_described_below,_by_their_numbers_in_this_cell,_xyz_in_Å": "H 162: 0.00 0.00 0.00; O 74: -0.52 -0.52 -0.64; O 109: 1.41 1.34 -0.49; In 0: 1.26 -0.12 -2.13; O 156: 0.31 0.81 2.35; Zn 45: -0.31 -1.02 2.37; In 5: -2.61 -0.06 -0.32; Zn 55: -0.15 2.71 -0.41; Zn 64: 2.01 1.12 1.51; In 2: 0.01 -2.65 -0.85; O 90: 0.21 -2.53 1.26; O 81: -1.86 1.96 -1.06; O 132: 2.14 -1.78 -0.87; O 116: -2.58 0.75 1.61; Zn 44: -1.33 2.07 2.13; Zn 48: 2.30 -2.30 1.27; O 136: 3.12 -0.51 1.49; O 125: 0.35 -2.04 -2.88; Zn 67: 3.59 -0.33 -0.49; O 76: -2.52 -0.57 -2.70; O 138: 0.21 0.69 -3.71; O 130: -3.26 -1.86 0.54; In 19: -1.70 1.39 -3.15", "O": "atom 74", "is": "a hydroxyl's O", "neighbours_(and_how_many_O_each_metal_has)": "In at 2.16 Å (6 O), In at 2.20 Å (6 O), In at 2.36 Å (6 O); H at 0.975 Å", "from_the_defect_Å": 0.98, "in_the_perfect_film": "In at 2.09 Å (6 O), In at 2.13 Å (6 O), In at 2.28 Å (6 O), Zn at 2.32 Å (4 O)", "moved_from_there_Å": 0.26, "initial-state_shift_in_r²SCAN_eV": 0.94, "of_which_the_change_from_the_perfect_film_eV": 1.42, "absorption_in_the_perfect_film": {"cross-section_in_Mb_at_every_0.5_eV_from_528_eV": {"r²SCAN, whole hole": "0.00 0.00 0.00 0.00 0.02 0.06 0.14 0.30 0.55 0.82 1.00 0.99 0.82 0.62 0.56 0.56 0.55 0.61 0.70 0.75 0.78 0.72 0.66 0.64 0.64 0.62 0.58 0.50 0.46 0.40 0.33 0.30 0.30 0.27 0.25 0.26 0.25 0.25 0.23 0.22 0.24", "r²SCAN, half a hole": "0.00 0.00 0.00 0.02 0.05 0.12 0.22 0.38 0.58 0.80 1.01 1.07 0.89 0.74 0.69 0.62 0.63 0.72 0.81 0.92 0.93 0.85 0.80 0.79 0.80 0.81 0.75 0.68 0.60 0.49 0.42 0.40 0.35 0.31 0.31 0.30 0.28 0.26 0.24 0.26 0.29", "LAK, whole hole": "0.00 0.00 0.00 0.00 0.02 0.06 0.15 0.31 0.55 0.80 0.97 0.95 0.79 0.62 0.56 0.54 0.53 0.59 0.68 0.73 0.75 0.69 0.63 0.62 0.61 0.60 0.57 0.50 0.46 0.40 0.33 0.29 0.29 0.27 0.25 0.25 0.25 0.24 0.22 0.21 0.24"}, "peaks_in_eV_(and_Mb)": {"r²SCAN, whole hole": "533.2 (1.02), 537.9 (0.78)", "r²SCAN, half a hole": "533.3 (1.08), 537.7 (0.94)", "LAK, whole hole": "533.2 (0.98), 537.9 (0.75)"}, "edge_eV": {"r²SCAN, whole hole": 531.38, "r²SCAN, half a hole": 531.11, "LAK, whole hole": 531.35}, "mean_energy_eV": {"r²SCAN, whole hole": 537.99, "r²SCAN, half a hole": 538.1, "LAK, whole hole": 537.98}}, "absorption_with_the_defect": {"cross-section_in_Mb_at_every_0.5_eV_from_528_eV": {"r²SCAN, whole hole": "0.00 0.00 0.00 0.00 0.00 0.00 0.00 0.00 0.01 0.04 0.11 0.25 0.49 0.81 1.10 1.22 1.14 0.93 0.83 0.88 0.84 0.74 0.78 0.78 0.84 0.86 0.76 0.70 0.67 0.59 0.50 0.42 0.38 0.35 0.33 0.30 0.29 0.27 0.26 0.28 0.31", "r²SCAN, half a hole": "0.00 0.00 0.00 0.00 0.00 0.00 0.00 0.01 0.02 0.06 0.13 0.25 0.41 0.61 0.79 0.89 0.87 0.82 0.86 0.96 0.93 0.90 0.87 0.92 1.08 1.08 1.01 0.99 0.92 0.81 0.68 0.58 0.51 0.47 0.42 0.40 0.35 0.31 0.32 0.35 0.35", "LAK, whole hole": "0.00 0.00 0.00 0.00 0.00 0.00 0.00 0.00 0.01 0.03 0.10 0.22 0.44 0.75 1.08 1.26 1.22 0.99 0.83 0.85 0.83 0.71 0.73 0.76 0.77 0.82 0.75 0.68 0.67 0.61 0.52 0.43 0.38 0.35 0.33 0.30 0.29 0.28 0.26 0.27 0.30"}, "peaks_in_eV_(and_Mb)": {"r²SCAN, whole hole": "535.6 (1.22), 537.6 (0.89), 540.3 (0.87)", "r²SCAN, half a hole": "535.6 (0.90), 537.6 (0.97), 540.2 (1.11)", "LAK, whole hole": "535.7 (1.27), 537.7 (0.86), 540.5 (0.82)"}, "edge_eV": {"r²SCAN, whole hole": 533.5, "r²SCAN, half a hole": 533.49, "LAK, whole hole": 533.58}, "mean_energy_eV": {"r²SCAN, whole hole": 539.24, "r²SCAN, half a hole": 539.86, "LAK, whole hole": 539.26}}, "change_from_the_perfect_film_eV": {"edge": {"r²SCAN, whole hole": 2.13, "r²SCAN, half a hole": 2.37, "LAK, whole hole": 2.23}, "mean energy": {"r²SCAN, whole hole": 1.26, "r²SCAN, half a hole": 1.76, "LAK, whole hole": 1.27}}, "run_times": ["r²SCAN ground state, with core levels and field gradients, in VASP, 2 runs (162 to 163 atoms): 612 to 613 s each on 16 vCPUs (AMD EPYC, Intel Xeon).", "r²SCAN single point with a core hole, and its absorption at that density, in VASP, 2 runs (162 to 163 atoms): 3,069 to 3,717 s each on 16 vCPUs (AMD EPYC).", "r²SCAN single point with half a core hole, and its absorption at that density, in VASP, 2 runs (162 to 163 atoms): 2,165 to 3,066 s each on 16 vCPUs (AMD EPYC).", "LAK single point with a core hole, and its absorption at that density, in VASP, 2 runs (162 to 163 atoms): 1,871 to 2,342 s each on 16 vCPUs (AMD EPYC, Intel Xeon).", "LAK ground state, with core levels and field gradients, in VASP, 2 runs (162 to 163 atoms): 703 to 772 s each on 16 vCPUs (AMD EPYC, Intel Xeon)."]}